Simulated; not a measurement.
{"material": "Bi(0001) on Al₂O₃(11−20) (corundum structure)", "family": "metal films on oxides and halides", "design": {"metal": "Bi(0001)", "substrate": "Al2O3(11-20)"}, "interface": "Bi(0001) on Al₂O₃(11−20) (corundum structure)", "metal_structure": "α-arsenic", "model": "A clean film on a clean face, at 0 K. It is strained to a common cell with at least six of its atoms to a layer, and never to a smaller one or a multiple of that, even where the two lattices match, so it usually meets the face at many different sites. The work of adhesion is the work to part them, or twice the metal's surface energy if that is less. The contact angle follows from it by the Young–Dupré equation.", "method": "r²SCAN+rVV10 with PAW at 450 eV, in the DFT code. The learned potential PET-MAD searched for the face's reconstruction and the film's placing, and DFT relaxed the lowest that it found, with the ceramic's lower half held and the film's outer layers rigid. There is no dipole correction. Each material's crystal and surface energy, and an insulator's band edges, were calculated once beforehand, and aren't among this design's timed runs.", "check_against_measurements": {"summary": "The work of adhesion was compared with published wetting, mostly read at second hand (Harding 1970, Ogino 1973, Li 1992, Gladkikh 2015, and others). Nearly all is of liquid drops, whose works were divided by 0.78, the median ratio of the liquids' measured tensions to the calculated surface energies. On 46 pairs, changes were 0.73 J/m² off, against 0.84 for predicting none, but changes of substrate alone were no better than predicting none, and Fe, Co and Ni on silica came out about 1 J/m² too low. So the least change is supported only for a change of metal. A single contact angle, fitted to all pairs, does better, at 0.60. Pairs that reacted in the laboratory were left out, though some are allowed here, such as Ti on MgO. The angle was not scored, and the height and the barrier are unchecked. Three pairs that were found later, on Y₂O₃ and BaTiO₃, were missed by 0.4 to 0.6 J/m², and leave those figures nearly as they are. Only 16 of the listed crystals were compared, so the rest are unchecked, as are films of Sb, Bi and compounds.", "properties": {"work of adhesion": {"bar": "missed, with an error in a change of 0.73 J/m² where at most 0.45 was allowed, and 73% of signs right where 80% were needed", "least_change_taken_as_resolved": "0.8 J/m²"}}, "failed": {"a work of adhesion's change between two substrates": "an error in a change of 0.68 J/m², against a bar of 0.45 and 0.60 for predicting no change"}}, "warnings": ["There is no spin–orbit coupling, which weakens the bonds of metallic bismuth, and lowers the conduction edge of a compound of lead or bismuth."], "work_of_adhesion_J_per_m2": 0.34, "work_to_part_J_per_m2": 0.34, "work_to_part_before_sides_relax_J_per_m2": 0.38, "work_to_part_by_PET_MAD_J_per_m2": 0.16, "given_back_as_sides_relax_J_per_m2": {"film": 0.01, "ceramic": 0.02}, "contact_angle_degrees": 84, "metal_surface_energy_J_per_m2": 0.31, "ceramic_surface_energy_mean_of_both_faces_J_per_m2": 2.51, "first_layer_above_highest_ceramic_atom_angstrom": 2.58, "first_layer_to_nearest_ceramic_atom": {"Bi–O": {"least_angstrom": 2.71, "mean_angstrom": 3.22, "film_atoms": 6, "film_atoms_near_the_least": 3, "near_means_within_angstrom": 0.35}, "Bi–Al": {"least_angstrom": 3.51, "mean_angstrom": 3.72, "film_atoms": 6, "film_atoms_near_the_least": 5, "near_means_within_angstrom": 0.35}}, "in_the_top_angstrom_of_a_cell_of_the_bare_face": "3 O and 4 Al", "area_angstrom2": 106.8, "film_principal_strains": [0.0512, -0.0436], "angle_as_laid_between_film_shortest_in_plane_bond_and_face_shortest_repeat_degrees": 29.9, "k_mesh": [3, 2, 1], "electron_barrier_with_HSE06_edges_eV": 2.84, "ceramic_HSE06_gap_on_its_mesh_eV": 8.16, "barrier_range_over_the_middle_atoms_eV": 0.37, "barrier_definition": "The bulk's HSE06 conduction edge, lined up on the electrostatic potential at the slab's middle atoms, less the slab's r²SCAN+rVV10 Fermi level. The range is the span of those atoms' line-ups. That span is between single sites of a thin, relaxed slab, and isn't the mean's error. In 173 test designs the innermost atoms alone moved the mean by at most about 0.25 eV.", "bulk_HSE06_and_r2SCAN_edges_seconds_on_16_CPUs": 27, "crystals": ["Bi is indexed in R-3m, with a = 4.521 Å, c = 12.034 Å, as DFT relaxed it. It started from the Crystallography Open Database's entry 9009658, which PET-MAD relaxed first."], "structure_relaxed_by_PET_MAD": {"cell_angstrom": [[-6.465, 5.094, 0.0], [-8.027, -10.188, 0.0], [0.0, 0.0, 32.66]], "elements": ["O", "O", "O", "O", "O", "O", "O", "O", "O", "Al", "Al", "Al", "Al", "Al", "Al", "Al", "Al", "Al", "Al", "Al", "Al", "O", "O", "O", "O", "O", "O", "O", "O", "O", "O", "O", "O", "O", "O", "O", "O", "O", "O", "Al", "Al", "Al", "Al", "Al", "Al", "Al", "Al", "Al", "Al", "Al", "Al", "O", "O", "O", "O", "O", "O", "O", "O", "O", "O", "O", "O", "O", "O", "O", "O", "O", "O", "Al", "Al", "Al", "Al", "Al", "Al", "Al", "Al", "Al", "Al", "Al", "Al", "O", "O", "O", "O", "O", "O", "O", "O", "O", "O", "O", "O", "O", "O", "O", "O", "O", "O", "Al", "Al", "Al", "Al", "Al", "Al", "Al", "Al", "Al", "Al", "Al", "Al", "O", "O", "O", "O", "O", "O", "O", "O", "O", "Bi", "Bi", "Bi", "Bi", "Bi", "Bi", "Bi", "Bi", "Bi", "Bi", "Bi", "Bi", "Bi", "Bi", "Bi", "Bi", "Bi", "Bi", "Bi", "Bi", "Bi", "Bi", "Bi", "Bi", "Bi", "Bi", "Bi", "Bi", "Bi", "Bi", "Bi", "Bi", "Bi", "Bi", "Bi", "Bi"], "positions_angstrom": [[-9.255, -5.097, 5.5], [-1.748, -0.003, 5.5], [-8.734, -0.003, 5.5], [-11.51, -3.286, 5.752], [-4.003, 1.808, 5.752], [-4.524, -3.286, 5.752], [-6.997, -6.903, 5.753], [-5.955, 3.285, 5.753], [-6.476, -1.809, 5.753], [-9.899, -3.767, 6.387], [-2.392, 1.327, 6.387], [-9.378, 1.327, 6.387], [-8.089, -1.332, 6.388], [-8.609, -6.426, 6.388], [-1.103, -1.332, 6.388], [-11.724, -1.608, 6.476], [-12.245, -6.702, 6.476], [-4.738, -1.608, 6.476], [-6.782, -8.582, 6.475], [-5.741, 1.606, 6.475], [-6.262, -3.488, 6.475], [-8.024, -3.317, 7.044], [-8.544, -8.411, 7.044], [-7.503, 1.777, 7.044], [-9.964, -1.778, 7.046], [-10.484, -6.872, 7.046], [-2.978, -1.778, 7.046], [-12.746, -5.094, 7.277], [-5.24, -0.0, 7.277], [-5.76, -5.094, 7.277], [-6.021, -7.641, 7.971], [-4.98, 2.546, 7.971], [-5.5, -2.548, 7.971], [-7.736, -0.761, 8.097], [-8.256, -5.855, 8.097], [-0.75, -0.761, 8.097], [-10.25, -4.333, 8.097], [-2.744, 0.761, 8.097], [-9.729, 0.761, 8.097], [-6.594, -6.115, 8.82], [-5.553, 4.073, 8.82], [-6.073, -1.021, 8.82], [-11.913, -4.073, 8.821], [-4.406, 1.021, 8.821], [-4.927, -4.073, 8.821], [-8.446, -4.03, 8.76], [-8.966, -9.124, 8.76], [-7.925, 1.064, 8.76], [-9.541, -1.064, 8.76], [-10.061, -6.158, 8.76], [-2.555, -1.064, 8.76], [-13.736, -4.314, 9.521], [-6.23, 0.78, 9.521], [-6.75, -4.314, 9.521], [-4.77, -5.874, 9.521], [-11.755, -5.874, 9.521], [-4.249, -0.78, 9.521], [-8.993, -2.547, 9.713], [-9.513, -7.641, 9.713], [-2.007, -2.547, 9.713], [-9.254, -5.096, 10.295], [-1.748, 0.0, 10.294], [-8.734, -0.0, 10.294], [-11.499, -3.337, 10.499], [-3.996, 1.762, 10.498], [-4.513, -3.334, 10.497], [-7.005, -6.857, 10.499], [-5.966, 3.337, 10.499], [-6.488, -1.76, 10.497], [-9.802, -3.612, 11.222], [-2.299, 1.486, 11.213], [-9.277, 1.485, 11.218], [-8.19, -1.486, 11.218], [-8.705, -6.584, 11.213], [-1.199, -1.484, 11.218], [-11.645, -1.524, 11.152], [-12.176, -6.608, 11.161], [-4.665, -1.52, 11.151], [-6.852, -8.674, 11.16], [-5.82, 1.523, 11.153], [-6.338, -3.573, 11.152], [-7.998, -3.316, 11.895], [-8.517, -8.406, 11.894], [-7.476, 1.787, 11.904], [-9.99, -1.789, 11.906], [-10.51, -6.88, 11.897], [-3.003, -1.781, 11.893], [-12.746, -5.094, 12.052], [-5.244, 0.001, 12.029], [-5.757, -5.096, 12.029], [-6.021, -7.644, 12.761], [-4.981, 2.547, 12.76], [-5.502, -2.548, 12.754], [-7.777, -0.788, 12.959], [-8.294, -5.886, 12.965], [-0.787, -0.775, 12.968], [-10.213, -4.319, 12.968], [-2.711, 0.784, 12.957], [-9.692, 0.788, 12.955], [-6.519, -6.039, 13.502], [-5.482, 4.139, 13.55], [-6.014, -0.944, 13.504], [-11.98, -4.144, 13.548], [-4.481, 0.945, 13.508], [-4.985, -4.15, 13.501], [-8.367, -3.887, 13.595], [-8.881, -9.003, 13.58], [-7.848, 1.212, 13.612], [-9.62, -1.215, 13.613], [-10.147, -6.296, 13.59], [-2.64, -1.212, 13.591], [-13.745, -4.37, 14.279], [-6.234, 0.716, 14.267], [-6.753, -4.372, 14.247], [-4.767, -5.809, 14.266], [-11.748, -5.825, 14.275], [-4.251, -0.724, 14.249], [-8.986, -2.556, 14.528], [-9.518, -7.653, 14.51], [-2.015, -2.54, 14.525], [-8.449, -0.275, 17.288], [-10.352, 3.945, 17.356], [-11.132, -3.658, 17.231], [-13.015, 0.593, 17.366], [-13.815, -7.074, 17.224], [-15.677, -2.828, 17.269], [-10.889, -1.12, 18.872], [-12.821, 3.176, 18.951], [-13.534, -4.535, 18.839], [-15.507, -0.239, 18.873], [-8.194, 2.294, 18.87], [-18.153, -3.614, 18.86], [-10.991, 1.664, 21.536], [-6.42, 0.814, 21.536], [-13.667, -1.732, 21.536], [-9.096, -2.582, 21.536], [-16.342, -5.128, 21.536], [-11.772, -5.977, 21.536], [-8.836, -0.034, 23.149], [-10.731, 4.21, 23.149], [-11.512, -3.43, 23.149], [-13.406, 0.814, 23.149], [-14.187, -6.826, 23.149], [-16.082, -2.582, 23.149], [-11.251, -0.884, 25.548], [-13.146, 3.362, 25.548], [-13.927, -4.28, 25.548], [-15.822, -0.034, 25.548], [-8.576, 2.512, 25.548], [-18.497, -3.43, 25.548], [-10.991, 1.664, 27.16], [-6.42, 0.814, 27.16], [-13.667, -1.732, 27.16], [-9.096, -2.582, 27.16], [-16.342, -5.128, 27.16], [-11.772, -5.977, 27.16]]}, "structure_relaxed_by_DFT": {"cell_angstrom": [[-6.465, 5.094, 0.0], [-8.027, -10.188, 0.0], [0.0, 0.0, 32.66]], "elements": ["O", "O", "O", "O", "O", "O", "O", "O", "O", "Al", "Al", "Al", "Al", "Al", "Al", "Al", "Al", "Al", "Al", "Al", "Al", "O", "O", "O", "O", "O", "O", "O", "O", "O", "O", "O", "O", "O", "O", "O", "O", "O", "O", "Al", "Al", "Al", "Al", "Al", "Al", "Al", "Al", "Al", "Al", "Al", "Al", "O", "O", "O", "O", "O", "O", "O", "O", "O", "O", "O", "O", "O", "O", "O", "O", "O", "O", "Al", "Al", "Al", "Al", "Al", "Al", "Al", "Al", "Al", "Al", "Al", "Al", "O", "O", "O", "O", "O", "O", "O", "O", "O", "O", "O", "O", "O", "O", "O", "O", "O", "O", "Al", "Al", "Al", "Al", "Al", "Al", "Al", "Al", "Al", "Al", "Al", "Al", "O", "O", "O", "O", "O", "O", "O", "O", "O", "Bi", "Bi", "Bi", "Bi", "Bi", "Bi", "Bi", "Bi", "Bi", "Bi", "Bi", "Bi", "Bi", "Bi", "Bi", "Bi", "Bi", "Bi", "Bi", "Bi", "Bi", "Bi", "Bi", "Bi", "Bi", "Bi", "Bi", "Bi", "Bi", "Bi", "Bi", "Bi", "Bi", "Bi", "Bi", "Bi"], "positions_angstrom": [[-9.255, -5.097, 5.5], [-1.748, -0.003, 5.5], [-8.734, -0.003, 5.5], [-11.51, -3.286, 5.752], [-4.003, 1.808, 5.752], [-4.524, -3.286, 5.752], [-6.997, -6.903, 5.753], [-5.955, 3.285, 5.753], [-6.476, -1.809, 5.753], [-9.899, -3.767, 6.387], [-2.392, 1.327, 6.387], [-9.378, 1.327, 6.387], [-8.089, -1.332, 6.388], [-8.609, -6.426, 6.388], [-1.103, -1.332, 6.388], [-11.724, -1.608, 6.476], [-12.245, -6.702, 6.476], [-4.738, -1.608, 6.476], [-6.782, -8.582, 6.475], [-5.741, 1.606, 6.475], [-6.262, -3.488, 6.475], [-8.024, -3.317, 7.044], [-8.544, -8.411, 7.044], [-7.503, 1.777, 7.044], [-9.964, -1.778, 7.046], [-10.484, -6.872, 7.046], [-2.978, -1.778, 7.046], [-12.746, -5.094, 7.277], [-5.24, -0.0, 7.277], [-5.76, -5.094, 7.277], [-6.021, -7.641, 7.971], [-4.98, 2.546, 7.971], [-5.5, -2.548, 7.971], [-7.736, -0.761, 8.097], [-8.256, -5.855, 8.097], [-0.75, -0.761, 8.097], [-10.25, -4.333, 8.097], [-2.744, 0.761, 8.097], [-9.729, 0.761, 8.097], [-6.594, -6.115, 8.82], [-5.553, 4.073, 8.82], [-6.073, -1.021, 8.82], [-11.913, -4.073, 8.821], [-4.406, 1.021, 8.821], [-4.927, -4.073, 8.821], [-8.446, -4.03, 8.76], [-8.966, -9.124, 8.76], [-7.925, 1.064, 8.76], [-9.541, -1.064, 8.76], [-10.061, -6.158, 8.76], [-2.555, -1.064, 8.76], [-13.736, -4.314, 9.521], [-6.23, 0.78, 9.521], [-6.75, -4.314, 9.521], [-4.77, -5.874, 9.521], [-11.755, -5.874, 9.521], [-4.249, -0.78, 9.521], [-8.993, -2.547, 9.713], [-9.513, -7.641, 9.713], [-2.007, -2.547, 9.713], [-9.251, -5.096, 10.282], [-1.748, 0.003, 10.282], [-8.732, 0.0, 10.283], [-11.493, -3.337, 10.485], [-3.995, 1.764, 10.482], [-4.508, -3.331, 10.48], [-7.004, -6.858, 10.484], [-5.972, 3.338, 10.484], [-6.492, -1.762, 10.48], [-9.802, -3.617, 11.226], [-2.3, 1.49, 11.214], [-9.272, 1.488, 11.221], [-8.192, -1.486, 11.222], [-8.699, -6.583, 11.214], [-1.197, -1.477, 11.227], [-11.645, -1.527, 11.159], [-12.185, -6.603, 11.175], [-4.668, -1.52, 11.157], [-6.841, -8.678, 11.175], [-5.819, 1.528, 11.159], [-6.331, -3.571, 11.156], [-7.998, -3.315, 11.877], [-8.516, -8.403, 11.876], [-7.478, 1.792, 11.897], [-9.986, -1.791, 11.897], [-10.509, -6.877, 11.875], [-3.002, -1.776, 11.876], [-12.746, -5.094, 12.05], [-5.25, 0.004, 12.011], [-5.748, -5.095, 12.01], [-6.018, -7.644, 12.727], [-4.981, 2.55, 12.722], [-5.497, -2.544, 12.712], [-7.773, -0.786, 12.937], [-8.278, -5.867, 12.937], [-0.781, -0.758, 12.947], [-10.217, -4.336, 12.945], [-2.72, 0.776, 12.937], [-9.691, 0.785, 12.936], [-6.509, -6.042, 13.503], [-5.482, 4.127, 13.592], [-6.019, -0.942, 13.5], [-11.982, -4.132, 13.588], [-4.491, 0.955, 13.506], [-4.978, -4.147, 13.498], [-8.355, -3.895, 13.579], [-8.869, -9.004, 13.563], [-7.855, 1.22, 13.622], [-9.611, -1.217, 13.623], [-10.154, -6.276, 13.564], [-2.645, -1.192, 13.576], [-13.741, -4.357, 14.264], [-6.233, 0.729, 14.24], [-6.734, -4.354, 14.204], [-4.768, -5.817, 14.24], [-11.749, -5.836, 14.262], [-4.266, -0.726, 14.213], [-8.981, -2.573, 14.505], [-9.513, -7.639, 14.446], [-2.027, -2.519, 14.497], [-8.508, -0.265, 17.044], [-10.37, 3.908, 17.183], [-11.205, -3.626, 16.972], [-13.05, 0.566, 17.208], [-13.866, -7.057, 16.955], [-15.714, -2.863, 17.125], [-10.908, -1.139, 18.691], [-12.887, 3.184, 18.749], [-13.552, -4.558, 18.662], [-15.597, -0.226, 18.681], [-8.198, 2.27, 18.68], [-18.246, -3.614, 18.669], [-10.939, 1.654, 21.234], [-6.368, 0.805, 21.234], [-13.614, -1.742, 21.234], [-9.044, -2.591, 21.234], [-16.29, -5.138, 21.234], [-11.72, -5.987, 21.234], [-8.784, -0.044, 22.846], [-10.678, 4.201, 22.846], [-11.459, -3.44, 22.846], [-13.354, 0.805, 22.846], [-14.135, -6.836, 22.846], [-16.03, -2.591, 22.846], [-11.199, -0.893, 25.245], [-13.094, 3.352, 25.245], [-13.875, -4.289, 25.245], [-15.77, -0.044, 25.245], [-8.523, 2.503, 25.245], [-18.445, -3.44, 25.245], [-10.939, 1.654, 26.858], [-6.368, 0.805, 26.858], [-13.614, -1.742, 26.858], [-9.044, -2.591, 26.858], [-16.29, -5.138, 26.858], [-11.72, -5.987, 26.858]]}, "run_times": ["search of a film's placings with PET-MAD (156 atoms): 88 s on 16 vCPUs (AMD EPYC).", "r²SCAN+rVV10 relaxation of a slab, 5 runs (36 to 156 atoms): 52 to 593 s each on 16 vCPUs (AMD EPYC, Intel Xeon).", "r²SCAN+rVV10 levels of a slab (156 atoms): 153 s on 16 vCPUs (Intel Xeon)."]}